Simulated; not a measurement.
{"material": "amorphous Ge₄₁Se₅₉", "family": "selector and phase-change alloys", "design": {"base": "Ge", "second": "Se", "second_percent": 59, "third": null, "third_percent": 0, "fourth": null, "fourth_percent": 0}, "nominal_atomic_percent": {"Ge": 41.0, "Se": 59.0}, "method": "One cell of this glass, which learned potentials quenched from the melt and DFT then relaxed. One cell's values scatter about the glass's. The melts were cooled under a load, which was chosen to bring six trial glasses near their measured densities. So fast a quench leaves more disorder than a real glass has, and the composition may really crystallise or unmix. VASP then calculated the cells in r²SCAN+rVV10 at one k-point, without spin. A cell counts as relaxed if no force is over 0.15 eV/Å. A learned potential proposes how the ions follow a strain or a field, and directions in which it slides are pinned. That can leave one cell's modulus a fifth too high. The moduli are Voigt's averages, an upper bound. Neighbours are counted within 0.4 Å of the sum of their covalent radii but not across four-membered rings, and their means are over the atoms. The mean bond length averages each kind of bond's median. The formation energy is from the elements' crystals and molecules, whose runs had their own cutoff and k-meshes, with no correction. The electrons' responses are plain r²SCAN's. The spectrum is of independent electrons on a finer mesh, with the empty bands raised by HSE06's shift. Tauc's line is fitted where α is 100,000 to 400,000 per cm. The index is at 1550 nm, from that spectrum alone. The index leaves out the defects' absorption, below the Tauc gap or under 0.25 eV in r²SCAN. A nearly gapless cell's index can be a fifth from the others'.", "check_against_measurements": {"summary": "Against measurements on chalcogenide films and glasses, this method's mean error, and its root-mean-square error in a change, were: density 3% low and 4% (32 cases, and 1 with no value); Young's modulus 14% low and 20% (32 cases); index 7% high and 11% (18 cases); dielectric constant κ 4% high and 24% (8 cases, and 2 with no value); Tauc gap 22% low and 29% (27 cases). Over amorphous materials of all sorts, they were 1% high and 2% for 50 bond lengths, and 1% high and 13% for 53 coordination numbers. Between like materials the Tauc gap did no better than predicting no change. There were too few cases to judge dielectric constant κ. No formation energy or thermal conductivity was compared.", "properties": {"density": {"bar": "met", "least_change_taken_as_resolved": "10%"}, "Young's modulus": {"bar": "missed, with an error in a change of 20%, against a bar of 13% and 44% for predicting no change", "least_change_taken_as_resolved": "22%"}, "refractive index": {"bar": "missed, with an error in a change of 11%, against a bar of 3.5% and 22% for predicting no change", "least_change_taken_as_resolved": "13%"}, "mean bond length": {"bar": "missed, with an error in a change of 2.7% among films, against a bar of 2% and 22% for predicting no change", "least_change_taken_as_resolved": "4%"}, "mean coordination number": {"bar": "missed, with an error in a change of 13% (15% among films), against a bar of 10% and 69% for predicting no change", "least_change_taken_as_resolved": "17%"}}, "failed": {"Tauc gap, between like materials": "an error in a change of 29%, against a bar of 9% and 24% for predicting no change"}}, "atoms_in_the_cell": {"Ge": 41, "Se": 59}, "density_g_per_cm3": 4.433, "youngs_modulus_gpa": 18.234, "mean_coordination": 2.8, "mean_bond_length_angstrom": 2.434, "formation_energy_ev_per_atom": -0.167, "bulk_modulus_gpa": 12.783, "shear_modulus_gpa": 7.223, "failures": [], "structure_from_the_learned_potential": {"cubic_cell_side_angstrom": 14.114, "positions_angstrom": {"Ge": [[8.25, 6.739, 10.593], [9.777, 10.164, 11.327], [9.783, 12.985, 0.502], [5.349, 8.783, 6.49], [10.498, 5.28, 0.996], [0.853, 3.691, 13.28], [5.059, 5.113, 12.083], [9.298, 12.656, 4.429], [6.52, 9.717, 9.128], [11.772, 12.185, 8.148], [0.481, 13.621, 9.851], [0.519, 10.573, 2.845], [5.263, 2.898, 4.512], [2.586, 7.904, 9.838], [8.105, 1.9, 5.197], [13.626, 7.54, 0.163], [11.35, 4.283, 5.891], [4.205, 4.958, 1.289], [3.542, 11.883, 1.123], [3.878, 2.314, 10.43], [7.524, 7.164, 0.343], [7.334, 1.915, 11.632], [0.666, 10.684, 13.935], [2.267, 10.198, 5.878], [4.142, 10.278, 12.407], [11.461, 0.026, 10.923], [3.246, 12.051, 9.03], [8.789, 9.945, 3.162], [3.733, 1.328, 13.906], [9.905, 5.708, 8.173], [8.526, 6.063, 3.839], [0.448, 10.533, 7.569], [1.918, 6.309, 5.982], [1.158, 5.79, 9.282], [9.143, 13.282, 10.453], [2.678, 2.867, 6.835], [11.798, 0.989, 5.108], [13.721, 3.715, 5.188], [10.319, 1.971, 13.537], [12.123, 8.429, 2.087], [12.195, 5.123, 11.602]], "Se": [[7.579, 6.098, 8.394], [1.912, 5.241, 0.8], [8.602, 13.964, 6.288], [6.624, 3.241, 6.465], [6.775, 1.557, 3.28], [13.609, 1.915, 3.71], [13.132, 9.523, 12.82], [9.826, 2.656, 11.356], [12.366, 9.814, 7.699], [7.456, 0.483, 9.575], [8.171, 4.959, 1.49], [7.717, 5.384, 12.414], [11.126, 6.73, 13.355], [7.672, 12.049, 2.753], [8.459, 0.989, 0.427], [0.263, 7.185, 7.314], [12.64, 12.037, 10.536], [5.482, 10.541, 0.155], [1.676, 9.104, 1.324], [3.179, 1.797, 4.779], [7.459, 8.877, 11.29], [4.287, 11.104, 6.829], [9.322, 11.318, 9.099], [13.896, 12.255, 1.358], [2.466, 3.957, 11.336], [11.688, 3.259, 0.893], [13.055, 9.396, 4.105], [4.805, 7.827, 8.755], [4.752, 14.062, 1.344], [0.374, 12.916, 7.38], [10.295, 9.796, 1.349], [3.227, 8.129, 12.152], [11.086, 6.371, 3.058], [3.39, 1.222, 8.394], [5.274, 3.266, 14.047], [10.77, 6.609, 6.182], [5.834, 3.607, 10.129], [9.65, 10.48, 5.312], [3.657, 5.025, 7.092], [1.44, 1.493, 0.097], [1.603, 10.189, 9.679], [5.012, 5.065, 3.558], [13.859, 6.782, 11.032], [10.7, 3.485, 8.045], [8.526, 12.086, 12.451], [3.224, 8.131, 4.966], [11.864, 0.124, 13.307], [10.622, 6.865, 10.134], [0.386, 3.022, 7.323], [12.935, 1.396, 9.742], [10.074, 2.993, 4.269], [2.051, 11.773, 4.153], [7.269, 8.165, 3.274], [5.073, 7.029, 0.598], [11.183, 13.527, 3.33], [4.394, 0.449, 11.789], [1.013, 5.265, 4.072], [2.366, 11.949, 12.775], [5.227, 11.352, 10.499]]}}, "structure_relaxed_by_dft": {"cubic_cell_side_angstrom": 14.196, "positions_angstrom": {"Ge": [[8.184, 6.833, 10.71], [9.685, 10.254, 11.528], [9.889, 13.153, 0.566], [5.537, 8.67, 6.588], [10.579, 5.398, 0.969], [0.886, 3.678, 13.429], [4.943, 5.125, 12.129], [9.453, 12.75, 4.511], [6.489, 9.746, 9.242], [11.727, 12.184, 8.244], [0.335, 13.642, 9.614], [0.709, 10.611, 2.984], [5.352, 2.848, 4.565], [2.452, 8.121, 9.825], [8.225, 1.916, 5.273], [13.718, 7.622, 0.105], [11.443, 4.308, 5.951], [4.27, 4.984, 1.301], [3.557, 12.019, 1.095], [3.869, 2.288, 10.499], [7.577, 7.22, 0.286], [7.323, 1.937, 11.73], [0.643, 10.779, 14.066], [2.495, 9.926, 6.07], [4.015, 10.394, 12.418], [11.5, 14.16, 10.994], [3.296, 11.988, 8.743], [8.949, 10.052, 3.163], [3.824, 1.349, 13.998], [9.852, 5.767, 8.215], [8.587, 6.175, 3.818], [14.165, 10.366, 7.062], [2.135, 6.317, 5.953], [1.182, 5.913, 9.321], [9.134, 13.382, 10.593], [2.718, 2.847, 6.898], [11.949, 1.005, 5.206], [13.842, 3.74, 5.242], [10.38, 2.058, 13.6], [12.286, 8.522, 2.094], [12.127, 5.235, 11.608]], "Se": [[7.526, 6.216, 8.483], [2.008, 5.321, 0.757], [8.777, 14.072, 6.378], [6.705, 3.245, 6.523], [6.868, 1.447, 3.389], [13.719, 1.931, 3.762], [13.196, 9.635, 12.907], [9.787, 2.724, 11.44], [12.062, 9.772, 8.06], [7.504, 0.556, 9.663], [8.261, 5.022, 1.476], [7.665, 5.418, 12.496], [11.16, 6.881, 13.413], [7.843, 12.18, 2.786], [8.586, 1.108, 0.549], [0.392, 7.198, 7.235], [12.69, 12.097, 10.671], [5.438, 10.638, 0.037], [1.706, 9.16, 1.288], [3.246, 1.786, 4.833], [7.356, 8.909, 11.515], [4.725, 11.055, 6.806], [9.157, 11.37, 9.328], [14.02, 12.279, 1.515], [2.391, 3.901, 11.353], [11.814, 3.409, 0.781], [13.278, 9.374, 4.165], [4.722, 7.84, 8.875], [4.89, 14.15, 1.318], [14.091, 12.939, 7.209], [10.478, 9.946, 1.359], [3.065, 8.277, 12.183], [11.192, 6.468, 3.036], [3.374, 1.184, 8.465], [5.33, 3.303, 14.098], [10.861, 6.625, 6.265], [5.845, 3.602, 10.234], [9.796, 10.544, 5.335], [3.733, 4.959, 7.203], [1.562, 1.534, 0.244], [1.521, 10.311, 9.343], [5.19, 4.995, 3.54], [13.877, 6.831, 11.08], [10.687, 3.555, 8.109], [8.527, 12.255, 12.656], [3.637, 7.883, 4.898], [11.928, 0.223, 13.379], [10.55, 6.952, 10.181], [0.403, 3.024, 7.367], [12.873, 1.387, 9.763], [10.138, 3.055, 4.293], [2.359, 11.619, 4.268], [7.377, 8.307, 3.187], [5.121, 7.065, 0.634], [11.359, 13.622, 3.437], [4.379, 0.43, 11.861], [1.108, 5.218, 4.107], [2.287, 12.095, 12.854], [5.108, 11.423, 10.51]]}}, "run_times": ["melt and quench on a learned NEP in LAMMPS, and an anneal on PET-MAD-S 1.6, 6 runs (100 atoms): 1,104 to 1,152 s each on 4 vCPUs (AMD EPYC).", "r²SCAN+rVV10 relaxation in VASP, 6 runs (100 atoms): 402 to 2,076 s each on 16 vCPUs (AMD EPYC, Intel Xeon).", "r²SCAN response to a field in VASP, 4 runs (100 atoms): 1,313 to 1,705 s each on 16 vCPUs (AMD EPYC).", "r²SCAN+rVV10 force constants in VASP, 4 runs (100 atoms): 468 to 787 s each on 16 vCPUs (AMD EPYC).", "r²SCAN+rVV10 elastic constants in VASP, 6 runs (100 atoms): 638 to 1,880 s each on 16 vCPUs (AMD EPYC, Intel Xeon).", "HSE06 levels in VASP, 4 runs (100 atoms): 142 to 211 s each on 16 vCPUs (AMD EPYC).", "r²SCAN optical spectrum in VASP, 4 runs (100 atoms): 346 to 645 s each on 16 vCPUs (AMD EPYC, Intel Xeon)."]}